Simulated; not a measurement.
{"subject": "A step of wet etching: the Zn–O bond of Zn(OH)(H₂O)₂–OZn(OH)(H₂O)₂, attacked in water by H₂PO₄⁻, with 3 further water molecules", "context": "The cluster is a free molecule that stands for one site of an oxide of In, Ga, Zn or Sn, such as IGZO or ITO, with no lattice to hold it. A metal starts with at most four neighbours here, fewer than it has in many solids, and so may react far more easily than its film. Its levels include its uptake of water, which is taken to be fast, so they aren't like for like with a nonmetal's. It can take up only the case's own few waters, which it shares with any second metal, so it may still have too few. The etchant is met in hot phosphoric acid. Clusters and etchants are crossed systematically, so this needn't be a workable etch, and one step's rate isn't a film's etch rate.", "cluster_smiles": "[OH][Zn](<-[OH2])(<-[OH2])[O:2][Zn:1]([OH])(<-[OH2])<-[OH2]", "etchant_smiles": "[O-:3]P(O)(O)=O", "numbered_atoms": "1 is the centre, 2 leaves it, and 3 or an atom like it attacks. Protons on N, O, S and halogens are free to move, so the names are of the starting forms.", "total_charge": -1, "method": {"search": "A learned potential (OrbMol-v2), with a correction for the solvent that we fitted to DFT, searched at random for the complexes, intermediates and saddles, with protons passing directly or by way of the other molecules. It kept only paths on which the named etchant breaks the named bond, though a water may bind the centre too, and which leave the cluster's other bonds whole. So an attack by another of the molecules, on another bond or on a capping group may be faster. It also left out structures with a further bridge to a metal, which can be much lower. Most of that search ran on a quicker network that we taught to copy the potential, which then refined the lowest. A second search tried more of the waters on each metal, and other ways of sharing them and their protons, at the minima and saddles of the likelier paths, and a third did so again at those that then seemed to decide the barrier. DFT converged those that seemed clearly lower, and ωB97M-V chose among them. B3LYP-D4 binds each of a metal's ligands about 10 kJ/mol more weakly than ωB97M-V. That, and its liking for H₃O⁺, were then allowed for in choosing those forms, the paths and the side wells. All structures are closed shells, so no path by way of radicals, or of the solid's own electrons and holes, was searched.", "structures_and_vibrations": "B3LYP-D4 in PySCF, in a C-PCM continuum of water with SMD's radii (but at least 2 Å for metals), then converged the lowest candidates, followed each saddle downhill to both its ends by relaxations in short steps, and gave the vibrations, by differences of its forces. Its basis is def2-SVP on H to F, and def2-TZVP on heavier atoms without the main groups' f functions, with diffuse functions on N, chalcogens and halogens. Every structure, vibration and energy here is from DFT or beyond. ", "energies": "Final energies are single points by PySCF, in the def2-TZVPD basis with density fitting, in SMD's continuum of water at 25 °C, with SMD18's radii for Br and I and at least 2 Å for each metal. Elements past Kr have def2's scalar-relativistic core potentials, and there is no other relativity, no spin–orbit coupling and no counterpoise correction. The second continuum is C-PCM, with 1.2 times the van der Waals radii (1.32 Å for H, and at least 2.4 Å for metals) and no surface tensions. The values in a vacuum are on the same structures. There most ions with two or more negative charges don't bind their last electrons, which only the basis holds in. CCSD(T) is a composite estimate of its basis limit in a vacuum, with ωB97M-V's solvation energy added: Hartree–Fock in quadruple zeta, MP2's correlation extrapolated from triple and quadruple zeta (both by PySCF), and Psi4's DLPNO-CCSD(T) less its local MP2 in triple zeta, with its normal cut-offs, but for a tight one on pairs and looser ones on triples. The bases are jun-cc-pV(n+d)Z for H, B to F and Al to Cl, cc-pwCVnZ for the d block, and aug-cc-pwCVnZ less its highest diffuse shell for the heavier p block, with core potentials from Cu on. The d block's outer cores and the heavier p block's d shells are correlated, and other cores are frozen. On 14 small reactions of ours, the local approximation was 0.014 eV (0.6% of their mean size) from canonical CCSD(T) on average, and at most 0.04 eV (3%), and bound every complex a little too weakly.", "charges_and_bond_orders": "Charges, Wiberg's bond orders (both in intrinsic atomic orbitals) and frontier levels are ωB97M-V's in SMD. Atoms are numbered by their lines in that point's own structure, and angles are in degrees.", "free_energies": "A free energy adds to each method's energy the zero-point and thermal terms of a rigid rotor and harmonic oscillator, with Grimme's free-rotor entropy for soft modes, at 1 mol/L. Each state is the lowest arrangement that was found for it, with no symmetry number or entropy of conformers, so values are for one bond. Changes of conformer and of hydrogen bonds, the moves of protons away from an intermediate's centre or within the reactants' and products' complexes, and a metal's uptake of water are all taken to be fast.", "barriers_and_rates": "The barrier is the largest rise in free energy along the path, from the separate reactants, their complex, or any intermediate that is reached before that rise's top. B3LYP-D4, with estimated thermal terms, judges which minima off the path are so reached. But where such a minimum seemed deep enough to raise the barrier, and its way in lay within about 30 kJ/mol of that top, ωB97M-V at 25 °C settles it for all methods. Every method's barrier is along the path that is lowest by ωB97M-V, which needn't be its own lowest. Rates are Eyring's, with no tunnelling or recrossing. The continuum is that of pure water at 25 °C at every temperature, which is a rough stand-in for a hot or concentrated bath, and its own entropy is counted in the energy. Bringing molecules together costs a gas's entropy here, so a barrier from the separate reactants probably grows too fast with temperature, by roughly 15 kJ/mol in 100 K, and these rates give no reliable activation energy."}, "known_errors": "These calculations missed their check against measurements, in every method. On 31 measured rates of molecules in water, ωB97M-V's barriers are 13 kJ/mol (17%) off on average, which is over a hundredfold in rate. It orders 49 of 53 clearly different pairs of molecules' rates rightly, but its differences are about as far off as the measured ones are large. Against 19 etch rates of Si, Ge and their compounds, each taken as one site's barrier, it's 27 kJ/mol (30%) off, and orders only 16 of 21 clear pairs rightly, so it doesn't predict selectivities. Its 22 activation energies are 30 kJ/mol (51%) too low on average. No molecule tested an oxidation, fluoride's attack on Si, or any bond of Si or Ge but Si–O, and nothing tested HfO₂, ZrO₂, a low-k film or any III–V compound but AlN. For metals, ωB97M-V's barriers are 15 kJ/mol (29%) too low on average for eight exchanges on dissolved Al and Ga. Against nine etch rates of metals' oxides they are 44 (54%) too low, and order only 8 of 14 clear pairs rightly. In our own tests, three new searches in place of the one, with an earlier and less thorough way of following them up, moved 102 barriers by 4 kJ/mol (6%) on average, 13 of them by over 10, and by at most 26. Converging and vibrating the structures again in a triple-zeta basis on every atom moved 21 smaller cases' barriers by 1.2 kJ/mol (1.4%) on average, and by at most 4. The forces leave out the grid's response. Adding it, on a finer grid, moved 34 structures' free energies by 0.3 kJ/mol on average (0.4% of a typical barrier), and by at most 3.", "separate_reactants": {"about": "The zero of every level is the cluster alone at 1 mol/L, and the etchant together with its waters at 1 mol/L, each in the continuum. The cluster's form has OH(Zn) and OH(Zn)(Zn) in place of the named form's O(Zn)(Zn) and OH₂(Zn), since none was found that is clearly lower by ωB97M-V. Its metal has taken up no more water there, so the other levels include any that it then binds.", "cluster": {"centre": "Zn6", "centre's_charge": 1.54, "centre's_neighbours": [{"atoms": "Zn6–O5", "group": "OH(Zn), which leaves", "length_ang": 2.0, "bond_order": 0.16, "charge": -1.17, "hydrogen_bonds_accepted": 0}, {"atoms": "Zn6–O7", "group": "OH", "length_ang": 1.952, "bond_order": 0.21, "charge": -1.08, "hydrogen_bonds_accepted": 1, "angle_from_the_leaving_atom": 105}, {"atoms": "Zn6–O8", "group": "OH₂", "length_ang": 2.078, "bond_order": 0.12, "charge": -0.81, "hydrogen_bonds_accepted": 0, "angle_from_the_leaving_atom": 111}, {"atoms": "Zn6–O9", "group": "OH", "length_ang": 1.949, "bond_order": 0.21, "charge": -1.08, "hydrogen_bonds_accepted": 1, "angle_from_the_leaving_atom": 101}], "highest_filled_eV": -10.229, "lowest_empty_eV": 0.43, "imaginary_modes_counted_as_real_per_cm": ["68i"]}, "etchant_with_its_waters": {"molecules": "H₂PO₄⁻ + 3 H₂O", "highest_filled_eV": -10.132}}, "mechanism": "binding first: the metal takes a new group, beside its waters or in place of one, and the bond breaks afterwards", "lowest_path_found": [{"point": "the reactants' complex", "molecules": "Zn₂H₁₁O₇⁺ + HPO₄²⁻ + 3 H₂O", "free_energy_at_25_C_kJ_per_mol": {"ωB97M-V": -24.8, "PBE0-D3(BJ)": -35.0, "r²SCAN-D4": -37.0, "LC-ωPBE-D3(BJ)": -29.0, "ωB97M-V in C-PCM": -25.3}, "energy_without_thermal_terms_by_ωB97M-V_kJ_per_mol": -109.1, "centre": "Zn6", "centre's_charge": 1.54, "centre's_neighbours": [{"atoms": "Zn6–O5", "group": "OH(Zn), which leaves", "length_ang": 1.969, "bond_order": 0.18, "charge": -1.21, "hydrogen_bonds_accepted": 0}, {"atoms": "Zn6–O7", "group": "OH₂", "length_ang": 2.057, "bond_order": 0.13, "charge": -0.88, "hydrogen_bonds_accepted": 0, "angle_from_the_leaving_atom": 109}, {"atoms": "Zn6–O8", "group": "OH₂", "length_ang": 2.043, "bond_order": 0.15, "charge": -0.85, "hydrogen_bonds_accepted": 0, "angle_from_the_leaving_atom": 96}, {"atoms": "Zn6–O9", "group": "OH", "length_ang": 1.921, "bond_order": 0.24, "charge": -1.1, "hydrogen_bonds_accepted": 1, "angle_from_the_leaving_atom": 114}]}, {"point": "saddle 1", "what": "Between the two ends of its descents, Zn6–O10 forms.", "unstable_mode_per_cm": "87i", "that_mode_mostly_changes": ["Zn6–O10"], "free_energy_at_25_C_kJ_per_mol": {"ωB97M-V": -20.8, "PBE0-D3(BJ)": -19.9, "r²SCAN-D4": -30.4, "LC-ωPBE-D3(BJ)": -16.9, "ωB97M-V in C-PCM": -29.8}, "energy_without_thermal_terms_by_ωB97M-V_kJ_per_mol": -104.6, "centre": "Zn6", "centre's_charge": 1.55, "centre's_neighbours": [{"atoms": "Zn6–O5", "group": "OH(Zn), which leaves", "length_ang": 2.028, "bond_order": 0.17, "charge": -1.08, "hydrogen_bonds_accepted": 1}, {"atoms": "Zn6–O7", "group": "OH₂", "length_ang": 2.124, "bond_order": 0.12, "charge": -0.82, "hydrogen_bonds_accepted": 0, "angle_from_the_leaving_atom": 150}, {"atoms": "Zn6–O8", "group": "OH₂", "length_ang": 2.116, "bond_order": 0.12, "charge": -0.86, "hydrogen_bonds_accepted": 0, "angle_from_the_leaving_atom": 94}, {"atoms": "Zn6–O10", "group": "O(P)", "length_ang": 2.697, "bond_order": 0.03, "charge": -1.08, "hydrogen_bonds_accepted": 2, "angle_from_the_leaving_atom": 87}, {"atoms": "Zn6–O15", "group": "OH₂", "length_ang": 2.1, "bond_order": 0.12, "charge": -0.85, "hydrogen_bonds_accepted": 0, "angle_from_the_leaving_atom": 99}, {"atoms": "Zn6–O17", "group": "OH₂", "length_ang": 2.122, "bond_order": 0.12, "charge": -0.83, "hydrogen_bonds_accepted": 0, "angle_from_the_leaving_atom": 93}]}, {"point": "intermediate 1", "what": "an intermediate with the bond whole, and a new group other than water on the metal", "molecules": "Zn₂H₁₂PO₁₁⁻ + 3 H₂O", "free_energy_at_25_C_kJ_per_mol": {"ωB97M-V": -43.2, "PBE0-D3(BJ)": -44.5, "r²SCAN-D4": -50.9, "LC-ωPBE-D3(BJ)": -40.7, "ωB97M-V in C-PCM": -50.1}, "energy_without_thermal_terms_by_ωB97M-V_kJ_per_mol": -124.4, "centre": "Zn6", "centre's_charge": 1.56, "centre's_neighbours": [{"atoms": "Zn6–O5", "group": "OH(Zn), which leaves", "length_ang": 2.021, "bond_order": 0.16, "charge": -1.08, "hydrogen_bonds_accepted": 1}, {"atoms": "Zn6–O7", "group": "OH₂", "length_ang": 2.078, "bond_order": 0.13, "charge": -0.85, "hydrogen_bonds_accepted": 0, "angle_from_the_leaving_atom": 116}, {"atoms": "Zn6–O8", "group": "OH₂", "length_ang": 2.137, "bond_order": 0.12, "charge": -0.85, "hydrogen_bonds_accepted": 0, "angle_from_the_leaving_atom": 90}, {"atoms": "Zn6–O9", "group": "OH₂", "length_ang": 2.068, "bond_order": 0.13, "charge": -0.83, "hydrogen_bonds_accepted": 0, "angle_from_the_leaving_atom": 124}, {"atoms": "Zn6–O10", "group": "O(P)", "length_ang": 2.078, "bond_order": 0.13, "charge": -1.13, "hydrogen_bonds_accepted": 1, "angle_from_the_leaving_atom": 94}]}, {"point": "saddle 2", "what": "Between the two ends of its descents, H28 moves from O12 to O5.", "unstable_mode_per_cm": "471i", "that_mode_mostly_changes": ["O12–H28", "O5–H28"], "free_energy_at_25_C_kJ_per_mol": {"ωB97M-V": -35.1, "PBE0-D3(BJ)": -34.8, "r²SCAN-D4": -47.6, "LC-ωPBE-D3(BJ)": -32.5, "ωB97M-V in C-PCM": -33.0}, "energy_without_thermal_terms_by_ωB97M-V_kJ_per_mol": -104.0, "note": "By ωB97M-V, with the thermal terms, it lies under a neighbouring minimum, and so is no barrier from that side.", "centre": "Zn6", "centre's_charge": 1.55, "centre's_neighbours": [{"atoms": "Zn6–O5", "group": "OH₂(Zn), which leaves", "length_ang": 2.261, "bond_order": 0.09, "charge": -0.92, "hydrogen_bonds_accepted": 0}, {"atoms": "Zn6–O7", "group": "OH₂", "length_ang": 2.153, "bond_order": 0.11, "charge": -0.86, "hydrogen_bonds_accepted": 0, "angle_from_the_leaving_atom": 92}, {"atoms": "Zn6–O8", "group": "OH₂", "length_ang": 2.142, "bond_order": 0.12, "charge": -0.84, "hydrogen_bonds_accepted": 0, "angle_from_the_leaving_atom": 86}, {"atoms": "Zn6–O9", "group": "OH₂", "length_ang": 2.145, "bond_order": 0.11, "charge": -0.83, "hydrogen_bonds_accepted": 0, "angle_from_the_leaving_atom": 84}, {"atoms": "Zn6–O10", "group": "O(P)", "length_ang": 2.043, "bond_order": 0.15, "charge": -1.14, "hydrogen_bonds_accepted": 1, "angle_from_the_leaving_atom": 92}, {"atoms": "Zn6–O17", "group": "OH₂", "length_ang": 2.149, "bond_order": 0.11, "charge": -0.83, "hydrogen_bonds_accepted": 0, "angle_from_the_leaving_atom": 173}], "other_changing_bonds": [{"atoms": "O5–H28", "length_ang": 1.154, "bond_order": 0.48}, {"atoms": "O12–H28", "length_ang": 1.274, "bond_order": 0.37}]}, {"point": "intermediate 2", "what": "an intermediate with the bond whole, and a new group other than water on the metal", "molecules": "Zn₂H₁₄PO₁₂⁻ + 2 H₂O", "free_energy_at_25_C_kJ_per_mol": {"ωB97M-V": -28.4, "PBE0-D3(BJ)": -27.5, "r²SCAN-D4": -38.9, "LC-ωPBE-D3(BJ)": -25.3, "ωB97M-V in C-PCM": -24.1}, "energy_without_thermal_terms_by_ωB97M-V_kJ_per_mol": -104.8, "centre": "Zn6", "centre's_charge": 1.55, "centre's_neighbours": [{"atoms": "Zn6–O5", "group": "OH₂(Zn), which leaves", "length_ang": 2.356, "bond_order": 0.07, "charge": -0.86, "hydrogen_bonds_accepted": 0}, {"atoms": "Zn6–O7", "group": "OH₂", "length_ang": 2.15, "bond_order": 0.12, "charge": -0.86, "hydrogen_bonds_accepted": 0, "angle_from_the_leaving_atom": 91}, {"atoms": "Zn6–O8", "group": "OH₂", "length_ang": 2.125, "bond_order": 0.12, "charge": -0.84, "hydrogen_bonds_accepted": 0, "angle_from_the_leaving_atom": 84}, {"atoms": "Zn6–O9", "group": "OH₂", "length_ang": 2.137, "bond_order": 0.11, "charge": -0.83, "hydrogen_bonds_accepted": 0, "angle_from_the_leaving_atom": 82}, {"atoms": "Zn6–O10", "group": "O(P)", "length_ang": 2.025, "bond_order": 0.16, "charge": -1.14, "hydrogen_bonds_accepted": 1, "angle_from_the_leaving_atom": 91}, {"atoms": "Zn6–O15", "group": "OH₂", "length_ang": 2.137, "bond_order": 0.11, "charge": -0.83, "hydrogen_bonds_accepted": 0, "angle_from_the_leaving_atom": 172}]}, {"point": "saddle 3", "what": "Between the two ends of its descents, Zn6–O5 breaks.", "unstable_mode_per_cm": "51i", "that_mode_mostly_changes": ["O5–Zn6"], "free_energy_at_25_C_kJ_per_mol": {"ωB97M-V": -21.4, "PBE0-D3(BJ)": -24.3, "r²SCAN-D4": -32.4, "LC-ωPBE-D3(BJ)": -21.4, "ωB97M-V in C-PCM": -16.3}, "energy_without_thermal_terms_by_ωB97M-V_kJ_per_mol": -98.8, "centre": "Zn6", "centre's_charge": 1.56, "centre's_neighbours": [{"atoms": "Zn6–O5", "group": "OH₂(Zn), which leaves", "length_ang": 3.014, "bond_order": 0, "charge": -0.86, "hydrogen_bonds_accepted": 0}, {"atoms": "Zn6–O7", "group": "OH₂", "length_ang": 2.118, "bond_order": 0.12, "charge": -0.83, "hydrogen_bonds_accepted": 0, "angle_from_the_leaving_atom": 79}, {"atoms": "Zn6–O8", "group": "OH₂", "length_ang": 2.096, "bond_order": 0.11, "charge": -0.84, "hydrogen_bonds_accepted": 0, "angle_from_the_leaving_atom": 173}, {"atoms": "Zn6–O10", "group": "O(P)", "length_ang": 1.996, "bond_order": 0.17, "charge": -1.15, "hydrogen_bonds_accepted": 1, "angle_from_the_leaving_atom": 86}, {"atoms": "Zn6–O15", "group": "OH₂", "length_ang": 2.087, "bond_order": 0.14, "charge": -0.84, "hydrogen_bonds_accepted": 0, "angle_from_the_leaving_atom": 76}, {"atoms": "Zn6–O16", "group": "OH₂", "length_ang": 2.124, "bond_order": 0.12, "charge": -0.87, "hydrogen_bonds_accepted": 0, "angle_from_the_leaving_atom": 86}]}, {"point": "the products' complex", "molecules": "ZnH₁₀PO₉⁻ + ZnH₆O₄ + H₂O", "free_energy_at_25_C_kJ_per_mol": {"ωB97M-V": -36.7, "PBE0-D3(BJ)": -35.4, "r²SCAN-D4": -46.0, "LC-ωPBE-D3(BJ)": -33.7, "ωB97M-V in C-PCM": -30.9}, "energy_without_thermal_terms_by_ωB97M-V_kJ_per_mol": -107.8, "centre": "Zn6", "centre's_charge": 1.55, "centre's_neighbours": [{"atoms": "Zn6–O5", "group": "OH(Zn), which leaves", "length_ang": 3.571, "bond_order": 0, "charge": -1.03, "hydrogen_bonds_accepted": 2}, {"atoms": "Zn6–O7", "group": "OH₂", "length_ang": 2.188, "bond_order": 0.09, "charge": -0.8, "hydrogen_bonds_accepted": 0}, {"atoms": "Zn6–O8", "group": "OH₂", "length_ang": 2.13, "bond_order": 0.12, "charge": -0.85, "hydrogen_bonds_accepted": 0}, {"atoms": "Zn6–O9", "group": "OH₂", "length_ang": 2.15, "bond_order": 0.11, "charge": -0.85, "hydrogen_bonds_accepted": 0}, {"atoms": "Zn6–O10", "group": "O(P)", "length_ang": 2.042, "bond_order": 0.15, "charge": -1.13, "hydrogen_bonds_accepted": 1}, {"atoms": "Zn6–O15", "group": "OH₂", "length_ang": 2.185, "bond_order": 0.1, "charge": -0.8, "hydrogen_bonds_accepted": 0}, {"atoms": "Zn6–O16", "group": "OH₂", "length_ang": 2.148, "bond_order": 0.12, "charge": -0.87, "hydrogen_bonds_accepted": 0}]}], "barrier": {"at_25_C_kJ_per_mol": {"ωB97M-V": 21.8, "PBE0-D3(BJ)": 20.2, "r²SCAN-D4": 18.5, "LC-ωPBE-D3(BJ)": 19.3, "ωB97M-V in C-PCM": 33.9}, "range_over_the_methods_kJ_per_mol": 15.4, "that_range_as_percent_of_ωB97M-V's_barrier": 71, "by_ωB97M-V_it_runs": "from intermediate 1 to saddle 3", "its_parts_by_ωB97M-V_kJ_per_mol": {"energy_in_a_vacuum": 29.1, "the_continuum": -3.5, "zero_point_energy": -4.2, "thermal_enthalpy": -0.7, "minus_T_times_entropy": 1.2}, "the_same_rise_by_the_structures'_B3LYP-D4_kJ_per_mol": 19.6}, "rates": [{"celsius": 25, "barrier_by_ωB97M-V_kJ_per_mol": 21.8, "log10_of_the_rate_per_second_with_1_mol_per_L_of_etchant": {"ωB97M-V": 9.0, "PBE0-D3(BJ)": 9.2, "r²SCAN-D4": 9.6, "LC-ωPBE-D3(BJ)": 9.4, "ωB97M-V in C-PCM": 6.9}}, {"celsius": 80, "barrier_by_ωB97M-V_kJ_per_mol": 22.2, "log10_of_the_rate_per_second_with_1_mol_per_L_of_etchant": {"ωB97M-V": 9.6, "PBE0-D3(BJ)": 9.8, "r²SCAN-D4": 10.1, "LC-ωPBE-D3(BJ)": 10.0, "ωB97M-V in C-PCM": 7.8}}, {"celsius": 160, "barrier_by_ωB97M-V_kJ_per_mol": 23.0, "log10_of_the_rate_per_second_with_1_mol_per_L_of_etchant": {"ωB97M-V": 10.2, "PBE0-D3(BJ)": 10.4, "r²SCAN-D4": 10.6, "LC-ωPBE-D3(BJ)": 10.5, "ωB97M-V in C-PCM": 8.7}}], "another_path": {"mechanism": "binding first: the metal takes a new group, beside its waters or in place of one, and the bond breaks afterwards", "points": ["the reactants' complex", {"point": "saddle 4", "what": "Between the two ends of its descents, Zn6–O10 forms.", "unstable_mode_per_cm": "37i", "that_mode_mostly_changes": ["Zn6–O10"], "free_energy_at_25_C_kJ_per_mol": {"ωB97M-V": -23.0, "PBE0-D3(BJ)": -29.1, "r²SCAN-D4": -33.9, "LC-ωPBE-D3(BJ)": -25.3, "ωB97M-V in C-PCM": -26.3}, "energy_without_thermal_terms_by_ωB97M-V_kJ_per_mol": -104.6, "centre": "Zn6", "centre's_charge": 1.54, "centre's_neighbours": [{"atoms": "Zn6–O5", "group": "OH(Zn), which leaves", "length_ang": 1.971, "bond_order": 0.19, "charge": -1.19, "hydrogen_bonds_accepted": 0}, {"atoms": "Zn6–O7", "group": "OH₂", "length_ang": 2.048, "bond_order": 0.14, "charge": -0.86, "hydrogen_bonds_accepted": 0, "angle_from_the_leaving_atom": 107}, {"atoms": "Zn6–O8", "group": "OH₂", "length_ang": 2.119, "bond_order": 0.11, "charge": -0.85, "hydrogen_bonds_accepted": 0, "angle_from_the_leaving_atom": 96}, {"atoms": "Zn6–O9", "group": "OH", "length_ang": 1.924, "bond_order": 0.24, "charge": -1.1, "hydrogen_bonds_accepted": 1, "angle_from_the_leaving_atom": 124}, {"atoms": "Zn6–O10", "group": "OH(P)", "length_ang": 2.767, "bond_order": 0, "charge": -0.92, "hydrogen_bonds_accepted": 0, "angle_from_the_leaving_atom": 85}]}, {"point": "intermediate 3", "what": "an intermediate with the bond whole, and a new group other than water on the metal", "molecules": "Zn₂H₁₂PO₁₁⁻ + 3 H₂O", "free_energy_at_25_C_kJ_per_mol": {"ωB97M-V": -27.3, "PBE0-D3(BJ)": -31.6, "r²SCAN-D4": -37.5, "LC-ωPBE-D3(BJ)": -28.0, "ωB97M-V in C-PCM": -32.0}, "energy_without_thermal_terms_by_ωB97M-V_kJ_per_mol": -107.0, "centre": "Zn6", "centre's_charge": 1.54, "centre's_neighbours": [{"atoms": "Zn6–O5", "group": "OH(Zn), which leaves", "length_ang": 1.981, "bond_order": 0.18, "charge": -1.19, "hydrogen_bonds_accepted": 0}, {"atoms": "Zn6–O7", "group": "OH₂", "length_ang": 2.065, "bond_order": 0.13, "charge": -0.86, "hydrogen_bonds_accepted": 0, "angle_from_the_leaving_atom": 109}, {"atoms": "Zn6–O8", "group": "OH₂", "length_ang": 2.156, "bond_order": 0.1, "charge": -0.85, "hydrogen_bonds_accepted": 0, "angle_from_the_leaving_atom": 91}, {"atoms": "Zn6–O9", "group": "OH", "length_ang": 1.934, "bond_order": 0.23, "charge": -1.1, "hydrogen_bonds_accepted": 1, "angle_from_the_leaving_atom": 127}, {"atoms": "Zn6–O10", "group": "OH(P)", "length_ang": 2.44, "bond_order": 0.05, "charge": -0.92, "hydrogen_bonds_accepted": 0, "angle_from_the_leaving_atom": 88}]}, {"point": "saddle 5", "what": "Between the two ends of its descents, H27 moves from O17 to O9 and H34 moves from O10 to O17.", "unstable_mode_per_cm": "565i", "that_mode_mostly_changes": ["O17–H27", "O9–H27", "O17–H34"], "free_energy_at_25_C_kJ_per_mol": {"ωB97M-V": -10.4, "PBE0-D3(BJ)": -20.7, "r²SCAN-D4": -31.5, "LC-ωPBE-D3(BJ)": -14.0, "ωB97M-V in C-PCM": -15.4}, "energy_without_thermal_terms_by_ωB97M-V_kJ_per_mol": -81.3, "centre": "Zn6", "centre's_charge": 1.55, "centre's_neighbours": [{"atoms": "Zn6–O5", "group": "OH(Zn), which leaves", "length_ang": 1.987, "bond_order": 0.18, "charge": -1.19, "hydrogen_bonds_accepted": 0}, {"atoms": "Zn6–O7", "group": "OH₂", "length_ang": 2.073, "bond_order": 0.13, "charge": -0.85, "hydrogen_bonds_accepted": 0, "angle_from_the_leaving_atom": 114}, {"atoms": "Zn6–O8", "group": "OH₂", "length_ang": 2.143, "bond_order": 0.11, "charge": -0.84, "hydrogen_bonds_accepted": 0, "angle_from_the_leaving_atom": 92}, {"atoms": "Zn6–O9", "group": "OH₂", "length_ang": 2.011, "bond_order": 0.17, "charge": -0.92, "hydrogen_bonds_accepted": 0, "angle_from_the_leaving_atom": 122}, {"atoms": "Zn6–O10", "group": "OH(P)", "length_ang": 2.2, "bond_order": 0.09, "charge": -0.98, "hydrogen_bonds_accepted": 0, "angle_from_the_leaving_atom": 92}], "other_changing_bonds": [{"atoms": "O9–H27", "length_ang": 1.128, "bond_order": 0.52}, {"atoms": "O10–H34", "length_ang": 1.085, "bond_order": 0.56}, {"atoms": "O17–H27", "length_ang": 1.324, "bond_order": 0.34}, {"atoms": "O17–H34", "length_ang": 1.389, "bond_order": 0.29}]}, "intermediate 1", "saddle 2", "intermediate 2", "saddle 3", "the products' complex"], "barrier_at_25_C_kJ_per_mol": {"ωB97M-V": 21.8, "PBE0-D3(BJ)": 20.2, "r²SCAN-D4": 18.5, "LC-ωPBE-D3(BJ)": 19.3, "ωB97M-V in C-PCM": 33.9}}, "net_reaction": {"about": "That bond's reaction with the neutral reagent, between separate molecules in the continuum with no explicit water, each at 1 mol/L but for water, which is pure. The form of [OH][Zn](<-[OH2])(<-[OH2])[O][Zn]([OH])(<-[OH2])<-[OH2] that is used has OH(Zn) and OH(Zn)(Zn) in place of the named form's O(Zn)(Zn) and OH₂(Zn), since none was found that is clearly lower by ωB97M-V. The form of O=P(O)(O)[O][Zn]([OH])(<-[OH2])<-[OH2] that is used has O(P) and OH₂(Zn) in place of the named form's OH(P) and OH(Zn), since none was found that is clearly lower by ωB97M-V. Against eight measured equilibria, ωB97M-V's net reactions are 28 kJ/mol (109%) too favourable for the four in which HF replaces a borate's OH, and 6 (47%) off on average for the rest.", "smiles": "O=P(O)(O)O + [OH][Zn](<-[OH2])(<-[OH2])[O][Zn]([OH])(<-[OH2])<-[OH2] >> O=P(O)(O)[O][Zn]([OH])(<-[OH2])<-[OH2] + [OH][Zn]([OH])(<-[OH2])<-[OH2]", "free_energy_at_25_C_kJ_per_mol": {"ωB97M-V": -21.1, "PBE0-D3(BJ)": -16.3, "r²SCAN-D4": -10.3, "LC-ωPBE-D3(BJ)": -20.7, "CCSD(T)": -26.8, "ωB97M-V in C-PCM": 18.3}, "energy_without_thermal_terms_by_ωB97M-V_kJ_per_mol": -11.7}, "other_saddles_or_held_points": {"about": "These are the structures' own B3LYP-D4 energies, with no thermal terms, above the reactants' complex. None is on the paths above.", "list": [{"between": ["the products' complex", "intermediate 1"], "is_a_saddle": true, "energy_kJ_per_mol": 25.2, "changing_bonds_ang": ["O–Zn 2.81", "O–H 1.04", "O–H 1.49"]}, {"between": ["intermediate 1", "an intermediate with the bond whole, and a new group other than water on the metal"], "is_a_saddle": false, "energy_kJ_per_mol": 26.8, "changing_bonds_ang": ["Zn–O 3.48"]}, {"between": ["the products' complex", "an intermediate with the bond whole, and a new group other than water on the metal"], "is_a_saddle": true, "energy_kJ_per_mol": 41.2, "changing_bonds_ang": ["O–Zn 2.76"]}]}, "starts_in_the_search": 9956, "series": ["Zn(OH)(H₂O)₂ bound to a metal through O, in which what changes is the group that leaves", "Zn(OH)(H₂O)₂–OZn(OH)(H₂O)₂ with each etchant"], "structures_ang": {"the separate cluster": ["O -0.605 -3.624 -0.699", "Zn -0.295 -1.828 -0.171", "O -1.988 -0.972 0.653", "O 0.930 -1.546 1.468", "O 0.403 -0.329 -1.268", "Zn 0.330 1.320 -0.140", "O -1.556 1.515 0.321", "O 0.944 2.981 -1.228", "O 1.636 0.887 1.240", "H 0.027 -3.891 -1.382", "H -2.810 -1.234 0.212", "H -1.909 0.059 0.555", "H 1.707 -2.126 1.479", "H 1.834 2.918 -1.614", "H -1.686 2.044 1.121", "H -0.098 -0.233 -2.091", "H 0.359 3.230 -1.963", "H 1.492 1.397 2.049", "H 1.285 -0.569 1.457"], "the reactants' complex": ["O -2.837 -0.913 0.535", "Zn -1.178 -0.973 -0.468", "O -0.739 0.806 -1.344", "O -0.781 -2.273 -2.000", "O 0.210 -1.362 0.853", "Zn -0.054 -0.303 2.492", "O -0.503 1.634 1.968", "O -1.905 -1.038 2.946", "O 1.564 0.000 3.482", "O 3.045 1.246 1.661", "P 2.595 1.155 0.105", "O 2.470 -0.342 -0.233", "O 1.219 1.854 0.003", "O 3.675 1.869 -0.672", "O 1.704 -1.445 -2.475", "O -3.059 1.687 1.058", "O 0.278 0.432 -3.840", "H -3.563 -1.462 0.209", "H -0.434 0.714 -2.282", "H 0.044 1.223 -0.851", "H 0.168 -2.076 -2.254", "H -1.309 -2.127 -2.801", "H 0.142 1.818 1.217", "H -2.399 -1.053 2.051", "H -2.429 -0.480 3.542", "H 1.999 -0.834 3.712", "H 0.920 -0.231 -3.488", "H 1.076 -1.073 0.471", "H 2.039 -0.997 -1.631", "H 2.419 -2.014 -2.793", "H -3.154 2.182 0.231", "H -1.420 1.722 1.594", "H -3.094 0.724 0.794", "H 2.474 0.743 2.327", "H 0.817 1.187 -4.122"], "saddle 1": ["O -2.685 0.724 -1.215", "Zn -1.110 -0.155 -1.967", "O 0.208 1.385 -2.481", "O -0.935 -1.367 -3.463", "O -0.237 -0.878 -0.308", "Zn -0.886 -0.055 1.428", "O -0.488 0.966 3.248", "O -1.078 1.888 0.612", "O 2.029 -1.613 2.849", "O 1.652 0.781 1.798", "P 2.297 1.193 0.458", "O 2.304 -0.155 -0.448", "O 1.387 2.204 -0.269", "O 3.734 1.632 0.570", "O -2.957 -0.263 1.149", "O 1.358 -0.330 -4.319", "O -0.594 -1.846 2.527", "H -3.357 1.020 -1.844", "H 0.732 1.702 -1.683", "H 0.841 0.960 -3.104", "H -3.256 -1.185 1.153", "H 0.510 -0.813 -4.076", "H -0.421 0.377 4.016", "H -1.685 1.766 -0.158", "H -0.170 2.110 0.245", "H 2.335 -1.503 3.761", "H 1.994 -0.688 2.462", "H 1.374 -0.533 -0.468", "H -3.048 0.066 0.190", "H -0.313 -1.842 -0.258", "H -1.652 -1.259 -4.104", "H 0.448 1.120 2.943", "H 2.074 -0.881 -3.970", "H 0.388 -1.888 2.723", "H -0.792 -2.638 2.002"], "intermediate 1": ["O -2.953 -0.564 -0.204", "Zn -1.409 -0.907 -1.374", "O -0.929 1.009 -2.021", "O -1.346 -1.954 -2.989", "O 0.076 -1.274 -0.064", "Zn 0.221 0.035 1.469", "O -0.365 1.984 1.048", "O -1.754 -0.487 2.096", "O 0.886 -0.477 3.359", "O 2.141 0.633 0.945", "P 2.430 0.956 -0.546", "O 2.223 -0.461 -1.319", "O 1.345 1.917 -1.059", "O 3.843 1.396 -0.807", "O 1.080 -1.134 -3.905", "O -2.782 2.047 -0.177", "O 3.525 -0.489 2.887", "H -3.738 -1.101 -0.379", "H -1.571 1.615 -1.599", "H -0.027 1.325 -1.700", "H 1.525 -0.824 -3.093", "H -1.339 -2.901 -2.791", "H 0.231 2.183 0.278", "H -2.322 -0.553 1.256", "H -2.174 0.185 2.654", "H 0.488 -1.278 3.735", "H 1.873 -0.612 3.359", "H 1.428 -0.926 -0.910", "H 0.196 -1.466 -3.587", "H 0.040 -2.190 0.249", "H -3.573 2.580 -0.013", "H -1.287 2.068 0.696", "H -3.056 1.080 -0.158", "H 3.176 -0.072 2.050", "H 3.898 -1.341 2.615"], "saddle 2": ["O -2.994 -0.375 -0.998", "Zn -1.589 -1.093 -2.146", "O -0.808 0.494 -3.217", "O -1.705 -2.578 -3.344", "O -0.091 -1.198 -0.736", "Zn -0.314 0.095 1.105", "O -1.477 1.551 0.026", "O -2.170 -0.932 1.402", "O 0.793 -1.468 2.070", "O 1.341 1.187 0.613", "P 1.778 1.345 -0.882", "O 1.972 -0.132 -1.416", "O 0.593 1.974 -1.660", "O 3.061 2.135 -1.003", "O 1.521 2.789 2.683", "O 3.019 -1.681 0.569", "O -0.588 1.121 2.974", "H -3.892 -0.416 -1.352", "H -0.205 1.084 -2.634", "H -0.268 0.215 -3.972", "H 1.558 2.293 1.814", "H -2.374 -3.208 -3.042", "H -0.813 1.832 -0.660", "H -2.032 -1.884 1.523", "H -2.634 -0.831 0.509", "H 1.647 -1.597 1.568", "H 1.054 -1.229 2.973", "H 0.905 -0.765 -1.125", "H 1.265 3.695 2.453", "H 0.080 -2.106 -0.442", "H 2.734 -1.125 -0.204", "H -2.173 1.027 -0.454", "H 3.173 -2.565 0.203", "H -0.503 0.549 3.752", "H 0.139 1.794 3.049"], "intermediate 2": ["O -3.070 -0.237 -0.695", "Zn -1.886 -1.291 -1.822", "O -1.000 -0.028 -3.179", "O -2.238 -2.955 -2.686", "O -0.265 -1.345 -0.505", "Zn -0.186 0.352 1.128", "O -1.297 1.670 -0.156", "O -2.084 -0.416 1.697", "O 0.828 -1.168 2.236", "O 1.509 1.102 0.313", "P 1.840 0.949 -1.216", "O 1.906 -0.590 -1.494", "O 0.637 1.535 -2.012", "O 3.146 1.644 -1.546", "O -0.154 1.661 2.817", "O 2.872 -1.886 0.652", "O 1.816 3.219 1.836", "H -4.003 -0.237 -0.948", "H -0.297 0.588 -2.742", "H -0.547 -0.495 -3.897", "H 0.533 2.354 2.626", "H -2.969 -3.416 -2.251", "H -0.663 1.737 -0.922", "H -2.028 -1.333 2.006", "H -2.611 -0.441 0.832", "H 1.616 -1.476 1.703", "H 1.190 -0.830 3.070", "H 0.650 -1.135 -0.979", "H -0.990 2.138 2.937", "H -0.160 -2.194 -0.048", "H 2.589 -1.427 -0.190", "H -2.074 1.141 -0.479", "H 2.895 -2.830 0.434", "H 2.663 3.173 2.304", "H 1.832 2.468 1.173"], "saddle 3": ["O -2.685 -0.379 -1.482", "Zn -1.188 -0.895 -2.620", "O -0.239 0.843 -3.194", "O -1.442 -2.116 -4.071", "O 0.167 -1.454 -1.185", "Zn -0.587 0.051 1.315", "O 0.446 -1.600 2.146", "O -1.161 0.866 3.159", "O 0.989 2.468 3.288", "O 1.146 1.016 1.090", "P 1.839 1.352 -0.282", "O 2.243 -0.005 -0.933", "O 0.768 2.036 -1.183", "O 3.040 2.247 -0.041", "O -2.237 -1.164 0.923", "O -1.518 1.459 0.026", "O 2.778 -1.884 0.871", "H -3.553 -0.380 -1.906", "H 0.222 1.318 -2.404", "H 0.448 0.695 -3.863", "H -2.045 -2.114 0.968", "H -0.630 -2.192 -4.592", "H -0.011 -2.454 2.096", "H -0.478 1.562 3.366", "H -2.014 1.328 3.127", "H 1.180 2.033 2.408", "H 0.829 3.402 3.084", "H 1.034 -0.898 -1.136", "H -2.519 -0.973 -0.038", "H 0.420 -2.387 -1.146", "H -2.062 0.937 -0.627", "H 1.333 -1.738 1.701", "H -0.725 1.793 -0.486", "H 3.532 -1.627 1.422", "H 2.676 -1.148 0.198"], "the products' complex": ["O 0.400 2.177 -0.079", "Zn 0.958 1.597 -2.000", "O 2.533 0.381 -1.524", "O 1.492 3.102 -3.062", "O -0.570 0.510 -2.522", "Zn -1.638 -0.896 0.582", "O -2.811 -0.018 2.207", "O -2.336 0.695 -0.650", "O -1.316 -2.644 1.791", "O 0.032 0.033 1.300", "P 1.360 -0.793 1.547", "O 1.034 -1.917 2.550", "O 2.442 0.153 2.071", "O 1.768 -1.412 0.177", "O -3.479 -1.906 -0.023", "O -0.552 -1.720 -1.078", "O 3.933 1.597 0.455", "H 1.096 2.689 0.361", "H 2.222 -0.361 -0.897", "H 3.142 0.905 -0.942", "H -3.361 -2.854 -0.194", "H 2.381 3.389 -2.811", "H -3.409 -0.652 2.635", "H -2.237 1.551 -0.206", "H -1.707 0.725 -1.447", "H -0.376 -2.470 2.155", "H 3.676 2.522 0.581", "H -1.248 -3.450 1.258", "H -3.837 -1.542 -0.849", "H -0.820 0.600 -3.452", "H 0.372 -1.711 -0.689", "H -2.221 0.288 2.915", "H -0.536 -0.985 -1.753", "H 0.257 1.346 0.499", "H 3.357 1.071 1.096"], "saddle 4": ["O -2.999 -0.647 -0.246", "Zn -1.265 -0.853 -1.069", "O -0.773 0.833 -2.129", "O -0.866 -2.144 -2.599", "O 0.073 -1.104 0.336", "Zn -0.213 0.073 1.892", "O -0.648 1.934 1.157", "O -2.232 -0.471 2.234", "O 0.718 -0.122 3.564", "O 2.203 1.211 1.167", "P 2.370 1.255 -0.455", "O 2.335 -0.208 -0.916", "O 1.102 2.031 -0.872", "O 3.651 1.975 -0.805", "O 1.590 -1.406 -3.143", "O -3.153 1.977 0.136", "O 3.160 -0.690 2.806", "H -3.715 -1.194 -0.596", "H 0.007 1.314 -1.669", "H -0.468 0.627 -3.026", "H -0.878 -3.083 -2.354", "H 0.083 -1.931 -2.873", "H -0.019 2.074 0.392", "H -2.314 -1.301 2.728", "H -2.650 -0.638 1.327", "H 0.256 -0.744 4.145", "H 2.224 -0.581 3.173", "H 0.946 -0.899 -0.078", "H 1.629 -0.784 -3.886", "H 1.883 -0.882 -2.337", "H -3.168 2.439 -0.715", "H -1.566 1.993 0.775", "H -3.207 1.005 -0.091", "H 2.729 0.509 1.633", "H 3.174 -1.567 2.394"], "intermediate 3": ["O -3.003 -0.657 -0.226", "Zn -1.290 -0.885 -1.083", "O -0.785 0.807 -2.131", "O -0.948 -2.156 -2.644", "O 0.066 -1.184 0.294", "Zn -0.068 0.062 1.829", "O -0.607 1.925 1.121", "O -2.092 -0.561 2.228", "O 0.754 -0.151 3.566", "O 2.084 0.988 1.143", "P 2.378 1.118 -0.466", "O 2.345 -0.315 -1.007", "O 1.160 1.945 -0.920", "O 3.699 1.819 -0.661", "O 1.507 -1.448 -3.236", "O -3.145 1.958 0.176", "O 3.263 -0.580 2.970", "H -3.725 -1.218 -0.541", "H 0.020 1.261 -1.690", "H -0.513 0.607 -3.040", "H -0.969 -3.099 -2.414", "H -0.001 -1.953 -2.936", "H 0.004 2.072 0.347", "H -2.568 -0.646 1.343", "H -2.598 0.088 2.741", "H 0.263 -0.786 4.107", "H 2.306 -0.527 3.296", "H 0.934 -1.030 -0.144", "H 1.537 -0.811 -3.965", "H 1.829 -0.948 -2.427", "H -3.196 2.426 -0.671", "H -1.534 1.971 0.760", "H -3.206 0.986 -0.055", "H 2.714 0.418 1.657", "H 3.386 -1.495 2.677"], "saddle 5": ["O -3.044 -0.430 0.098", "Zn -1.488 -0.812 -0.991", "O -1.003 0.954 -1.929", "O -1.415 -1.979 -2.652", "O -0.015 -1.285 0.204", "Zn 0.218 0.061 1.646", "O -0.237 2.004 1.082", "O -1.765 -0.294 2.377", "O 1.153 -0.383 3.371", "O 2.205 0.629 0.894", "P 2.440 0.772 -0.707", "O 2.213 -0.629 -1.298", "O 1.317 1.747 -1.121", "O 3.832 1.312 -0.943", "O -2.739 2.198 0.020", "O 0.942 -1.265 -3.508", "O 3.439 -0.658 2.571", "H -3.836 -0.959 -0.069", "H -1.591 1.641 -1.562", "H -0.062 1.243 -1.659", "H -1.454 -2.932 -2.473", "H -0.501 -1.799 -3.052", "H 0.329 2.099 0.267", "H -2.374 -0.376 1.576", "H -2.116 0.439 2.906", "H 0.788 -1.161 3.818", "H 2.225 -0.597 3.094", "H 0.807 -1.236 -0.337", "H -3.061 1.255 0.088", "H -3.452 2.767 0.344", "H 1.489 -1.934 -3.946", "H -1.170 2.128 0.773", "H 1.453 -0.994 -2.682", "H 2.877 0.044 1.513", "H 3.596 -1.569 2.284"]}, "run_times": ["search by a learned potential (OrbMol-v2) plus a model of solvation (35 atoms): 1,059 s on 32 vCPUs (AMD EPYC).", "convergence of saddles, with the descents to their ends, by B3LYP-D4 in C-PCM water, in PySCF, 13 runs (35 atoms): 701 to 4,930 s each on 16 vCPUs (AMD EPYC, Intel Xeon).", "relaxation of the lowest candidates by B3LYP-D4 in C-PCM water, in PySCF, 10 runs (35 atoms): 460 to 2,529 s each on 16 vCPUs (AMD EPYC, Intel Xeon).", "search by a learned potential (OrbMol-v2) plus a model of solvation, 11 runs (11 to 35 atoms): 66 to 2,773 s each on 16 vCPUs (AMD EPYC, Intel Xeon).", "vibrations by B3LYP-D4 in C-PCM water, in PySCF, 24 runs (35 atoms): 963 to 1,854 s each on 32 vCPUs (AMD EPYC, Intel Xeon).", "def2-TZVPD single points in PySCF, in four functionals in SMD water, and in ωB97M-V also in C-PCM and a vacuum, 16 runs (35 atoms): 854 to 1,371 s each on 16 vCPUs (AMD EPYC, Intel Xeon).", "relaxation of the lowest candidates by B3LYP-D4 in C-PCM water, in PySCF, 6 runs (16 to 19 atoms): 119 to 632 s each on 8 vCPUs (AMD EPYC, Intel Xeon).", "vibrations by B3LYP-D4 in C-PCM water, in PySCF, 3 runs (16 to 19 atoms): 207 to 961 s each on 16 vCPUs (AMD EPYC).", "relaxation of the lowest candidates by B3LYP-D4 in C-PCM water, in PySCF, 3 runs (8 to 16 atoms): 66 to 199 s each on 4 vCPUs (AMD EPYC).", "search by a learned potential (OrbMol-v2) plus a model of solvation (8 atoms): 161 s on 4 vCPUs (AMD EPYC).", "vibrations by B3LYP-D4 in C-PCM water, in PySCF, 2 runs (8 to 11 atoms): 79 to 200 s each on 4 vCPUs (AMD EPYC).", "def2-TZVPD single points in PySCF, in four functionals in SMD water, and in ωB97M-V also in C-PCM and a vacuum, 5 runs (8 to 19 atoms): 126 to 429 s each on 4 vCPUs (AMD EPYC, Intel Xeon)."]}